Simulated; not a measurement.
{"formula": "LiPu2Cl8", "space_group": "C2/m", "property": "magnetic ground state among collinear orders", "method": {"name": "r²SCAN+rVV10", "program": "dft", "known_error": "On compounds of Ce, Yb and the actinides in our tests, it told rightly whether a magnet has a net moment or is an antiferromagnet in 29 of 41, and gave moments to 30 of 43 that have no magnetic order."}, "notes": ["The moments are spins alone, and a site's is that within a sphere whose radius is about 0.4 of its atom's shortest bond.", "A label such as Cl1 counts that element's sites, in the structure's order.", "The values with spin–orbit coupling rest on a further run, with no atom moved and the spins started along c. All the others leave it out. A small change in an actinide's spin doesn't show that the coupling matters little.", "The polarisation is averaged over about 0.1 eV.", "A partly filled 5f shell has several states in r²SCAN, and a calculation can end in one that is up to 0.1 eV per atom above the lowest, with another gap and another ranking of the magnetic orders.", "The moments on plutonium are the spins alone, without the orbital moment, which opposes the spin and is usually as large or larger. The real moments on plutonium, and their order, may be quite different, or they may vanish.", "r²SCAN+rVV10 can give a metal moments that are too large, or that the real one lacks, and can choose the wrong order."], "caution": "Some of these results are doubtful; see the notes after them.", "values": {"magnetic_order": "ferromagnetic", "kind_of_order_is_decided_in_this_method": false, "net_moment_μB_per_formula_unit": 9.0, "magnetisation_T": 0.39, "site_moments_μB": {"Pu": 4.31, "Cl1": -0.04, "Cl2": -0.03, "Cl3": -0.04}, "spin_polarisation_at_fermi_level_percent": 100, "whole_band_gap_of_the_insulating_spin_eV": 2.88, "with_spin_orbit": {"sizes_of_spin_moments_μB": {"Pu": 4.12}, "net_spin_moment_μB_per_formula_unit": 8.69}, "without_it_on_the_same_k_points": {"sizes_of_spin_moments_μB": {"Pu": 4.31}, "net_spin_moment_μB_per_formula_unit": 9.0}, "list_of_orders": [{"order": "parallel spins", "energy_meV_per_magnetic_atom": 0}, {"order": "spins opposed in none of the Pu–Pu pairs at 3.91 Å, none at 4.86 Å and 1/3 at 6.31 Å", "energy_meV_per_magnetic_atom": 0.1}, {"order": "spins opposed in none of the Pu–Pu pairs at 3.91 Å, none at 4.86 Å and 2/3 at 6.31 Å", "energy_meV_per_magnetic_atom": 0.1}, {"order": "spins opposed in none of the Pu–Pu pairs at 3.91 Å, none at 4.86 Å and all at 6.31 Å", "energy_meV_per_magnetic_atom": 0.1}, {"order": "spins opposed in all of the Pu–Pu pairs at 3.91 Å, half at 4.86 Å and 1/3 at 6.31 Å", "energy_meV_per_magnetic_atom": 26}]}, "structure": {"cell": {"a": 18.232, "b": 3.912, "c": 7.468, "beta": 92.44}, "sites": [["Li", "2a", 0, 0, 0], ["Pu", "4i", 0.348, 0, 0.6878], ["Cl", "4i", 0.1008, 0, 0.5176], ["Cl", "4i", 0.1416, 0, 0.0426], ["Cl", "4i", 0.2681, 0, 0.3314], ["Cl", "4i", 0.4906, 0, 0.7804]], "relaxed_in": "r²SCAN+rVV10", "starting_structure": "a calculated one from the Alexandria database"}, "ground_state": {"method": "r²SCAN+rVV10", "program": "dft", "energy_above_hull_meV_per_atom": 26}, "notes_on_the_results": {"notes": ["By their coarse meshes of k-points, the list's energies can be several meV off.", "The crystal's relaxation moved far from the starting structure.", "The magnetic order is undecided, since the lowest states are too close to rank with confidence. One of them has opposed spins and no net moment, and the values are for another.", "This is the lowest state found from 18 collinear starts. The list's distances and energies, per Pu, are from rougher runs with fewer k-points, on the structure relaxed from parallel spins. With the full k-points, and relaxed only where that promised a gain, the best other state lies 0.3 meV per Pu higher. The list leaves out further states, from +1.8 up.", "The ground state's Fermi level lies about 0.2 eV above a gap of about 0.6 eV, with 1 electron between them for every 11 atoms. It is a half-metal, with its gap in the minority spin. r²SCAN puts the filled 5f levels of plutonium too high and the empty ones too low, which can close a gap, and then makes its magnetic order and spin polarisation unreliable. Such salts are usually insulators, so the real crystal may well have a gap."]}}